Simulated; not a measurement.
{"formula": "HfTiSi4", "space_group": "Amm2", "property": "plasma frequency and Fermi velocity", "method": {"name": "r²SCAN", "program": "The DFT code and BoltzTraP2 26.3.1", "known_error": "In our tests on 28 metals, its plasma frequencies missed the measured ones by 13% in the median and were mostly too high, most of all in the magnets Fe and FeSn, at 1.7 and 2.6 times the measured."}, "notes": ["BoltzTraP2 interpolated the bands from 2531 irreducible k-points. The sums over the Fermi surface are at 300 K, without spin–orbit coupling. The plasma frequency is Drude's, unscreened. All electrons are taken to have one mean free path λ, which isn't calculated. Correlations that make electrons heavier are left out."], "values": {"plasma_frequency_eV": 2.86, "rms_fermi_velocity_1e5_m_per_s": 5.06, "resistivity_times_mean_free_path_1e-16_ohm_m2": 31.5, "lowest_plasma_frequency_eV": 1.97, "highest_plasma_frequency_eV": 3.49, "resistivity_times_mean_free_path_along_best_axis_1e-16_ohm_m2": 21.7, "resistivity_times_mean_free_path_along_worst_axis_1e-16_ohm_m2": 59.8}, "structure": {"cell": {"a": 3.603, "b": 3.59, "c": 14.104}, "sites": [["Hf", "2a", 0, 0, 0], ["Ti", "2b", 0.5, 0, 0.2095], ["Si", "2a", 0, 0, 0.3502], ["Si", "2a", 0, 0, 0.669], ["Si", "2b", 0.5, 0, 0.5583], ["Si", "2b", 0.5, 0, 0.8504]], "relaxed_in": "r²SCAN", "starting_structure": "a calculated one, made by putting other elements into a structure from the Materials Project or the Crystallography Open Database and relaxing it with the learned potential PET-OMat"}, "ground_state": {"method": "r²SCAN", "program": "dft", "energy_above_hull_meV_per_atom": 11, "magnetic_order": "none"}, "notes_on_the_results": {"notes": ["The plasma frequency is 3.49 eV along a, 2.91 along b and 1.97 along c, with a root mean square of 2.86. On their own k-mesh, these sums have 0.19 states per eV and atom at the Fermi level.", "The resistivity times λ is 21.7 × 10⁻¹⁶ Ω m² along a, 30.7 along b and 59.8 along c, with a harmonic mean of 31.5."]}, "run_times": {"this_property": ["r²SCAN single point with band energies, 4 runs (6 atoms, 540 k-points): from 13 s (bands at 152 k-points) to 25 s (bands at 320 k-points) on 4 vCPUs (AMD EPYC), summing to 80 s.", "r²SCAN single point with band energies, 3 runs (6 atoms, 540 k-points): from 9 s (bands at 369 k-points) to 28 s (bands at 2,531 k-points) on 16 vCPUs (AMD EPYC), summing to 47 s.", "BoltzTraP2, band interpolation and Boltzmann transport, 4 runs (6 atoms, 4 bands): from 4 s (152 irreducible k-points) to 29 s (2,531 irreducible k-points) on 4 vCPUs (AMD EPYC), summing to 47 s.", "Together these used 21 vCPU-minutes."]}}